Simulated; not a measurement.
{"formula": "Rb2TcOCl5", "space_group": "I4mm", "property": "orbital make-up of the electronic states", "method": {"name": "r²SCAN+rVV10, with Löwdin's projections of the states", "program": "our DFT code", "known_error": "In our tests on 61 crystals, our DFT code and VASP agreed within 0.05 eV on a centre and 1 point on a share nine times in ten, but another choice of orbitals often changes a share by 10 to 60% of itself, and typically moves a centre by 0.1 eV, or by 0.3 for an early metal's d and 0.7 for a metal's p."}, "notes": ["Our DFT code projects the states on free atoms' orbitals, made orthogonal by Löwdin's method, and our own script averages over energy, so counts and shares are approximate.", "A shell's centre is the mean energy of the middle 80% of its filled states, over all its element's atoms, and its marks are the means around their 10% and 90% points. Its count includes its share of the bonds, so a formally empty shell has one too.", "What a shell has below the lowest energy that is counted, as in the 2s bands of N, O and F, is left out, so its count can be short.", "Energies are from the valence-band top, and states are counted down to −12 eV, or −17 for Rb 4p. A shell may have gaps between its marks, so its centre is a mean and needn't be a level. Weight in a distant band can pull a mark far out, and the centre too.", "The shares of the highest filled and the lowest empty state are means over any states that are degenerate with them. Those within 0.3 eV can differ, since a flatter band nearby can outweigh that state.", "The rest of the states lies in shells that aren't named, such as most elements' outer s, or in no orbital, as between the atoms. Most metals' empty p shells aren't projected on, so their neighbours' counts and shares take in part of that weight.", "These states are calculated without spin–orbit coupling, which would split Rb 4p."], "caution": "The crystal's structure or ground state is in some doubt; see the notes after the results.", "structure": {"cell": {"a": 7.101, "c": 9.173}, "sites": [["Rb", "4b", 0, 0.5, 0], ["Tc", "2a", 0, 0, 0.227], ["O", "2a", 0, 0, 0.047], ["Cl", "2a", 0, 0, 0.4948], ["Cl", "8c", 0.237, 0.237, 0.2504]], "relaxed_in": "r²SCAN+rVV10", "starting_structure": "a calculated one from the Alexandria database"}, "values": {"filled_shells": {"Rb 4p": {"electrons_per_atom": 6.0, "centre_eV": -9.79, "lower_mark_eV": -9.9, "upper_mark_eV": -9.7}, "Tc 4d": {"electrons_per_atom": 4.9, "centre_eV": -4.01, "lower_mark_eV": -6.2, "upper_mark_eV": -0.2}, "O 2p": {"electrons_per_atom": 4.4, "centre_eV": -5.45, "lower_mark_eV": -6.4, "upper_mark_eV": -2.7}, "Cl 3p": {"electrons_per_atom": 5.5, "centre_eV": -2.7, "lower_mark_eV": -4.5, "upper_mark_eV": -1.4}}, "shares_within_0.3_eV_of_the_valence_band_top_percent": {"Tc 4d": 65, "Cl 3p": 33, "the rest": 2}, "shares_within_0.3_eV_of_the_conduction_band_bottom_percent": {"Tc 4d": 60, "O 2p": 26, "Cl 3p": 12, "the rest": 2}, "shares_of_the_highest_filled_state_percent": {"Tc 4d": 63, "Cl 3p": 36, "the rest": 1}, "shares_of_the_lowest_empty_state_percent": {"Tc 4d": 61, "O 2p": 27, "Cl 3p": 8, "the rest": 4}}, "ground_state": {"method": "r²SCAN+rVV10", "program": "our DFT code", "energy_above_hull_meV_per_atom": 72, "magnetic_order": "none"}, "notes_on_the_results": {"notes": ["The highest energy at which Rb 4p holds most of the states is −9.69 eV, and the next band begins 3.20 eV above that.", "The remaining notes are on the crystal's structure and ground state.", "At its size, the gap in r²SCAN+rVV10 is typically 20 to 40% too narrow, by our tests, and can be under half the real one."]}, "run_times": {"this_property": ["Our DFT code, r²SCAN+rVV10 single point with density of states (9 atoms, 6×6×6 k-mesh, 11×11×11 k-mesh for the density of states): 36 s on 16 vCPUs (Intel Xeon)."]}}